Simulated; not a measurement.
{"formula": "BaYBO4", "space_group": "P2_1/m", "property": "orbital make-up of the electronic states", "method": {"name": "r²SCAN, with Löwdin's projections of the states", "program": "our DFT code", "known_error": "In our tests on 61 crystals, our DFT code and VASP agreed within 0.05 eV on a centre and 1 point on a share nine times in ten, but another choice of orbitals often changes a share by 10 to 60% of itself, and typically moves a centre by 0.1 eV, or by 0.3 for an early metal's d and 0.7 for a metal's p."}, "notes": ["Our DFT code projects the states on free atoms' orbitals, made orthogonal by Löwdin's method, and our own script averages over energy, so counts and shares are approximate.", "A shell's centre is the mean energy of the middle 80% of its filled states, over all its element's atoms, and its marks are the means around their 10% and 90% points. Its count includes its share of the bonds, so a formally empty shell has one too.", "What a shell has below the lowest energy that is counted, as in the 2s bands of N, O and F, is left out, so its count can be short.", "Energies are from the valence-band top, and states are counted down to −12 eV, or −17 for Ba 5p. A shell may have gaps between its marks, so its centre is a mean and needn't be a level. Weight in a distant band can pull a mark far out, and the centre too.", "The shares of the highest filled and the lowest empty state are means over any states that are degenerate with them. Those within 0.3 eV can differ, since a flatter band nearby can outweigh that state.", "The rest of the states lies in shells that aren't named, such as most elements' outer s, or in no orbital, as between the atoms. Most metals' empty p shells aren't projected on, so their neighbours' counts and shares take in part of that weight.", "The empty d shell of Ba is projected on for the shares, and not for the counts.", "The d shells of Ba and Y are wide enough to take in part of the neighbours' states, so their weight in the filled states can be too high.", "These states are calculated without spin–orbit coupling, which would split Ba 5p.", "The remaining notes are on the crystal's structure and ground state.", "The gap in r²SCAN is typically 20 to 30% too narrow, by our tests."], "structure": {"cell": {"a": 4.941, "b": 5.362, "c": 7.283, "beta": 111.33}, "sites": [["Ba", "2e", 0.1776, 0.25, 0.4135], ["Y", "2e", 0.2852, 0.25, 0.9679], ["B", "2e", 0.6924, 0.25, 0.8119], ["O", "2e", 0.8685, 0.25, 0.0298], ["O", "2e", 0.8755, 0.25, 0.692], ["O", "4f", 0.4983, 0.5246, 0.2242]], "relaxed_in": "r²SCAN", "starting_structure": "a calculated one from the Alexandria database"}, "values": {"filled_shells": {"Ba 5p": {"electrons_per_atom": 5.9, "centre_eV": -10.74, "lower_mark_eV": -11.1, "upper_mark_eV": -9.4}, "Y 4d": {"electrons_per_atom": 1.2, "centre_eV": -2.45, "lower_mark_eV": -5.0, "upper_mark_eV": -0.7}, "B 2p": {"electrons_per_atom": 1.0, "centre_eV": -4.17, "lower_mark_eV": -4.7, "upper_mark_eV": -3.6}, "O 2p": {"electrons_per_atom": 5.0, "centre_eV": -2.03, "lower_mark_eV": -4.9, "upper_mark_eV": -0.4}}, "shares_within_0.3_eV_of_the_valence_band_top_percent": {"O 2p": 95, "Ba 5d": 1, "Y 4d": 1, "the rest": 2}, "shares_within_0.3_eV_of_the_conduction_band_bottom_percent": {"Y 4d": 51, "Ba 5d": 35, "O 2p": 6, "the rest": 8}, "shares_of_the_highest_filled_state_percent": {"O 2p": 97, "Ba 5d": 1, "the rest": 2}, "shares_of_the_lowest_empty_state_percent": {"Y 4d": 55, "Ba 5d": 32, "O 2p": 5, "the rest": 8}}, "ground_state": {"method": "r²SCAN", "program": "our DFT code", "energy_above_hull_meV_per_atom": 66, "magnetic_order": "none"}, "notes_on_the_results": {"notes": ["The highest energy at which Ba 5p holds most of the states is −10.24 eV, and the next band begins 4.20 eV above that."]}, "run_times": {"this_property": ["Our DFT code, r²SCAN single point with density of states, 2 runs (14 atoms, 120 k-points, 1,056-point k-mesh for the density of states): 22 to 23 s each on 16 vCPUs (AMD EPYC).", "Of these, the runs added for the analysis of the shells (methods run: r²SCAN) used 5.9 vCPU-minutes.", "Of these, the runs added for the analysis of the band edges (methods run: r²SCAN) used 6.1 vCPU-minutes.", "A calculation may also rest on runs that weren't added for it."]}}